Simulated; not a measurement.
{"formula": "Sr2Cu3Zn5", "space_group": "P-4m2", "property": "orbital make-up of the electronic states", "method": {"name": "r²SCAN, with Löwdin's projections of the states", "program": "our DFT code", "known_error": "In our tests on 61 crystals, our DFT code and VASP agreed within 0.05 eV on a centre and 1 point on a share nine times in ten, but another choice of orbitals often changes a share by 10 to 60% of itself, and typically moves a centre by 0.1 eV, or by 0.3 for an early metal's d and 0.7 for a metal's p."}, "notes": ["Our DFT code projects the states on free atoms' orbitals, made orthogonal by Löwdin's method, and our own script averages over energy, so counts and shares are approximate.", "A shell's centre is the mean energy of the middle 80% of its filled states, over all its element's atoms, and its marks are the means around their 10% and 90% points. Its count includes its share of the bonds, so a formally empty shell has one too.", "In our tests against measurement (in arXiv:1505.05245 and arXiv:2007.11150), r²SCAN put the d states of Zn and Cd 1.6 to 3.2 eV too high.", "Energies are from the Fermi level, and states are counted down to −12 eV, or −17 for Zn 3d. A shell may have gaps between its marks, so its centre is a mean and needn't be a level. Weight in a distant band can pull a mark far out, and the centre too.", "Densities of states are of both spins, and are converged to about 5%, except beside narrow peaks and in dips. Those at the Fermi level are averaged over about 0.1 eV, so beside a steep edge they take in its tail.", "The empty d shell of Sr is projected on for the shares, and not for the counts.", "The d shell of Sr is wide enough to take in part of the neighbours' states, so its weight at the Fermi level can be too high."], "caution": "Some of these results are doubtful; see the notes after them.", "structure": {"cell": {"a": 4.308, "c": 10.249}, "sites": [["Sr", "2g", 0, 0.5, 0.2395], ["Cu", "1a", 0, 0, 0], ["Cu", "2g", 0, 0.5, 0.8823], ["Zn", "1b", 0.5, 0.5, 0], ["Zn", "1c", 0.5, 0.5, 0.5], ["Zn", "1d", 0, 0, 0.5], ["Zn", "2g", 0, 0.5, 0.6369]], "relaxed_in": "r²SCAN", "starting_structure": "a calculated one from the Alexandria database"}, "values": {"filled_shells": {"Cu 3d": {"electrons_per_atom": 9.8, "centre_eV": -2.95, "lower_mark_eV": -3.7, "upper_mark_eV": -2.0}, "Zn 3d": {"electrons_per_atom": 10.0, "centre_eV": -7.41, "lower_mark_eV": -7.8, "upper_mark_eV": -7.0}}, "states_at_the_fermi_level_per_eV_per_atom": 0.41, "mean_states_per_eV_per_atom_in_ranges_from_the_fermi_level": {"−1.5 to 0 eV": 0.38, "−0.3 to 0 eV": 0.42, "0 to 0.3 eV": 0.45, "0 to 1.5 eV": 0.43}, "shares_at_the_fermi_level_percent": {"Sr 4d": 33, "Cu 3d": 5, "Zn 3d": 1, "the rest": 62}, "states_at_the_fermi_level_per_eV_per_atom_of_its_element": {"Sr 4d": 0.66, "Cu 3d": 0.068, "Zn 3d": 0.006}}, "ground_state": {"method": "r²SCAN", "program": "our DFT code", "energy_above_hull_meV_per_atom": 68, "magnetic_order": "none"}, "repeats": [{"of": "the analysis of the shells", "report": ["Our own script projected VASP's r²SCAN states of our DFT code's structure on free atoms' orbitals, made orthogonal by Löwdin's method, so counts and shares are approximate.", "Filled states per atom, of the shells that this analysis covers, with their centre, and in brackets their mean energies around the 10% and the 90% mark: Cu 3d, 9.9 electrons at −2.96 eV (−3.69 to −2.05); Zn 3d, 10.0 electrons at −7.42 eV (−7.81 to −6.97).", "Energies are from the Fermi level, and states are counted down to −12 eV, or −17 for Zn 3d. A shell may have gaps between its marks, and a little weight in a distant band can pull either one far out."]}, {"of": "the analysis of the Fermi level", "report": ["Our own script projected VASP's r²SCAN states of our DFT code's structure on free atoms' orbitals, made orthogonal by Löwdin's method, so counts and shares are approximate.", "States at the Fermi level, per eV and per atom of each element: Sr 4d 0.698, Cu 3d 0.070 and Zn 3d 0.006. So the states there are 33% Sr 4d, 5% Cu 3d, 1% Zn 3d and 61% in other orbitals. The d shell of Sr is wide enough to take in part of its neighbours' states, so its share can be too high.", "All the states, of both spins, per eV and atom: 0.423 at the Fermi level. Below it they average 0.425 over 0.3 eV and 0.379 over 1.5 eV, and above it 0.447 and 0.431.", "Within 1.5 eV of the Fermi level, and averaged over about 0.1 eV, that density is highest (0.47) at +0.45 eV. It is lowest (0.30) at −1.15 eV."]}], "notes_on_the_results": {"notes": ["Within 1.5 eV of the Fermi level the density of states, per eV and atom and averaged over about 0.1 eV, is highest (0.47) at +0.45 eV. Within 1.5 eV of the Fermi level it is lowest (0.30) at −1.15 eV.", "The rest of the states lies in shells that aren't named, such as most elements' outer s, or in no orbital, as between the atoms. At the Fermi level it is so large that the named shells are a poor description. Most metals' empty p shells aren't projected on, so their neighbours' counts and shares take in part of that weight."]}, "run_times": {"this_property": ["Our DFT code, r²SCAN single point with density of states, 2 runs (10 atoms, 256 k-points, 1,575-point k-mesh for the density of states): 29 to 38 s each on 16 vCPUs.", "Of these, the runs added for the analysis of the shells (methods run: r²SCAN) used 7.7 vCPU-minutes.", "Of these, the runs added for the analysis of the Fermi level (methods run: r²SCAN) used 10 vCPU-minutes.", "A calculation may also rest on runs that weren't added for it."]}}